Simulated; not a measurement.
{"formula": "Ni2Rh5Ir2", "space_group": "P-1", "property": "orbital make-up of the electronic states", "method": {"name": "r²SCAN, with Löwdin's projections of the states", "program": "our DFT code", "known_error": "In our tests on 61 crystals, our DFT code and VASP agreed within 0.05 eV on a centre and 1 point on a share nine times in ten, but another choice of orbitals often changes a share by 10 to 60% of itself, and typically moves a centre by 0.1 eV, or by 0.3 for an early metal's d and 0.7 for a metal's p."}, "notes": ["Our DFT code projects the states on free atoms' orbitals, made orthogonal by Löwdin's method, and our own script averages over energy, so counts and shares are approximate.", "A shell's centre is the mean energy of the middle 80% of its filled states, over all its element's atoms, and its marks are the means around their 10% and 90% points. Its count includes its share of the bonds, so a formally empty shell has one too.", "Energies are from the Fermi level, and states are counted down to −12 eV. A shell may have gaps between its marks, so its centre is a mean and needn't be a level. Weight in a distant band can pull a mark far out, and the centre too.", "Densities of states are of both spins, and are converged to about 5%, except beside narrow peaks and in dips. Those at the Fermi level are averaged over about 0.1 eV, so beside a steep edge they take in its tail.", "The rest of the states lies in shells that aren't named, such as most elements' outer s, or in no orbital, as between the atoms. Most metals' empty p shells aren't projected on, so their neighbours' counts and shares take in part of that weight.", "These states are calculated without spin–orbit coupling, which would split Ir 5d.", "The remaining notes are on the crystal's structure and ground state.", "r²SCAN can give a metal moments that are too large, or that the real one lacks, and can choose the wrong order."], "structure": {"cell": {"a": 4.584, "b": 4.595, "c": 5.944, "alpha": 82.37, "beta": 75.49, "gamma": 80.67}, "sites": [["Ni", "2i", 0.3333, 0.6661, 0.6645], ["Rh", "1a", 0, 0, 0], ["Rh", "2i", 0.2233, 0.4457, 0.1123], ["Rh", "2i", 0.4485, 0.8872, 0.2291], ["Ir", "2i", 0.1089, 0.2255, 0.5531]], "relaxed_in": "r²SCAN", "starting_structure": "a calculated one from the Alexandria database"}, "values": {"filled_shells": {"Ni 3d": {"electrons_per_atom": 8.7, "centre_eV": -2.09, "lower_mark_eV": -4.3, "upper_mark_eV": -0.6}, "Rh 4d": {"electrons_per_atom": 8.2, "centre_eV": -3.19, "lower_mark_eV": -5.7, "upper_mark_eV": -0.7}, "Ir 5d": {"electrons_per_atom": 7.8, "centre_eV": -3.84, "lower_mark_eV": -6.2, "upper_mark_eV": -0.9}}, "states_at_the_fermi_level_per_eV_per_atom": 1.2, "mean_states_per_eV_per_atom_in_ranges_from_the_fermi_level": {"−1.5 to 0 eV": 1.36, "−0.3 to 0 eV": 1.13, "0 to 0.3 eV": 1.34, "0 to 1.5 eV": 0.96}, "shares_at_the_fermi_level_percent": {"Rh 4d": 55, "Ir 5d": 20, "Ni 3d": 20, "the rest": 5}, "states_at_the_fermi_level_per_eV_per_atom_of_its_element": {"Ni 3d": 1.07, "Rh 4d": 1.19, "Ir 5d": 1.09}}, "ground_state": {"method": "r²SCAN", "program": "our DFT code", "energy_above_hull_meV_per_atom": 35, "magnetic_order": "ferromagnetic"}, "notes_on_the_results": {"notes": ["Within 1.5 eV of the Fermi level the density of states, per eV and atom and averaged over about 0.1 eV, is highest (1.66) at −1.20 eV. Within 1.5 eV of the Fermi level it is lowest (0.26) at the upper end of that range."]}, "run_times": {"this_property": ["Our DFT code, r²SCAN single point with density of states (9 atoms, 384 k-points, 2,700-point k-mesh for the density of states, spin-polarised): 2.7 min on 16 vCPUs (AMD EPYC)."]}}